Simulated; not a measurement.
{"material": "amorphous Hf₅₁Al₄₉ oxynitride with 14% N", "nominal_atomic_percent": {"Al": 18.56, "Hf": 19.32, "N": 8.7, "O": 53.43}, "how_its_cells_were_made": "The learned potential PET-MAD-S 1.6 cooled 6 melts of about 102 atoms (starting temperature 4100 to 4400 K) at 90 to 97 K/ps, with its pressure corrected to DFT's, to 45% of their starting temperature, and then to 300 K in a few ps. VASP, in r²SCAN+rVV10 without spin, then relaxed each glass's atoms and volume at 0 K. Springs kept the hot anions from pairing. So fast a quench leaves more disorder than a real glass has, and the composition may really crystallise or unmix.", "cell": "Number 4 of 6. One cell's values scatter about the glass's.", "atoms_in_the_cell": {"Al": 19, "Hf": 19, "N": 9, "O": 53}, "structure": {"method": "A learned potential's quench, last relaxed in r²SCAN+rVV10 by our DFT code.", "cubic_cell_side_angstrom": 10.384, "positions_angstrom": {"Al": [[4.48, 1.02, 5.69], [0.07, 5.5, 8.5], [9.1, 6.81, 3.48], [4.82, 8.03, 1.79], [9.31, 6.93, 0.42], [5.02, 3.56, 7.88], [7.56, 1.61, 1.64], [3.08, 9.61, 3.94], [4.02, 8.5, 9.4], [8.8, 10.24, 7.41], [3.06, 5.47, 7.92], [7.56, 4.29, 10.19], [1.93, 6.06, 0.36], [2.91, 6.15, 3.52], [0.95, 8.57, 9.13], [3.34, 4.03, 5.15], [4.78, 5.94, 10.12], [1.18, 6.93, 5.62], [6.73, 8.07, 9.07]], "Hf": [[4.59, 0.5, 1.55], [1.28, 8.75, 2.08], [4.24, 7.72, 6.18], [0.99, 1.82, 6.72], [8.29, 3.25, 7.45], [2.0, 2.0, 3.03], [3.23, 0.79, 8.44], [7.81, 9.09, 1.71], [9.84, 3.83, 1.69], [9.6, 0.67, 3.71], [6.65, 2.82, 4.73], [10.15, 0.75, 10.14], [6.57, 9.44, 4.77], [4.73, 3.89, 1.87], [8.45, 7.17, 6.39], [10.36, 4.06, 4.8], [6.17, 6.11, 4.04], [6.24, 0.94, 9.13], [2.16, 3.16, 10.13]], "N": [[4.43, 9.52, 5.25], [0.42, 6.89, 9.76], [4.48, 0.01, 9.9], [10.38, 2.64, 3.35], [3.35, 9.14, 2.03], [9.13, 0.35, 1.54], [1.36, 1.67, 8.79], [5.43, 7.7, 0.09], [1.23, 10.38, 3.41]], "O": [[2.47, 7.84, 4.48], [2.52, 9.2, 8.55], [3.91, 2.71, 9.18], [10.29, 6.38, 6.96], [0.76, 2.12, 0.93], [3.46, 4.87, 0.54], [4.27, 5.83, 5.02], [10.07, 9.6, 8.46], [3.44, 4.03, 6.91], [4.6, 6.52, 2.66], [9.86, 0.73, 5.98], [8.9, 4.58, 8.81], [6.0, 4.83, 0.51], [1.82, 2.85, 5.04], [5.06, 1.32, 7.48], [4.78, 5.29, 8.47], [6.74, 0.3, 0.7], [7.82, 1.82, 3.36], [1.68, 4.75, 8.79], [4.6, 2.71, 5.04], [6.17, 4.25, 3.37], [7.39, 7.21, 2.86], [3.21, 4.22, 3.26], [1.64, 5.4, 4.8], [7.55, 6.88, 8.06], [9.77, 5.18, 3.19], [3.13, 6.9, 9.65], [3.28, 2.25, 1.37], [3.69, 0.92, 3.53], [10.09, 7.54, 4.77], [2.77, 0.89, 6.44], [7.21, 9.77, 8.48], [8.05, 5.87, 4.93], [0.96, 9.56, 0.29], [8.68, 1.44, 8.36], [5.88, 9.33, 2.66], [8.1, 9.14, 6.22], [5.8, 2.2, 1.78], [8.33, 2.86, 0.65], [6.38, 0.91, 5.37], [8.3, 9.5, 3.71], [6.42, 3.7, 6.64], [8.11, 8.13, 10.35], [1.95, 6.76, 2.05], [9.7, 7.77, 1.99], [6.66, 3.07, 8.99], [1.0, 4.57, 0.81], [5.03, 8.2, 7.94], [8.64, 5.36, 0.81], [2.51, 6.85, 6.93], [0.01, 3.58, 6.91], [6.22, 7.55, 5.52], [8.52, 3.27, 5.41]]}}, "density": {"method": "The volume that VASP's r²SCAN+rVV10 gave after the learned potential's quench.", "known_error": "It was 4% from the measured density (root mean square) in 45 oxide glasses and dense films.", "g_per_cm3": 7.23}, "thermal_conductivity": {"method": "Calculated by the harmonic theory of Allen and Feldman, in r²SCAN+rVV10 without spin, by our plane-wave PAW DFT code. That relaxed the cell's atoms again at its volume, to 0.003 eV/Å, and found its force constants by perturbation theory, at 500 eV and Γ. They were interpolated to 4×4×4 wavevectors, with the long-ranged forces of the Born charges. A mode's diffusivity sums its couplings to the others by the heat flux, and we gave that sum's delta function a Gaussian's standard deviation of 1.4 meV, which is four spacings of the lower half of the modes. The modes have Bose–Einstein statistics, and the structure is frozen at every temperature. Anharmonicity, the long free paths of sound waves, any electrons' heat and a film's interfaces are left out.", "known_error": "It usually reads low, and it failed its check on films. For about 55 bulk oxide glasses at room temperature, it gave a median 0.8 of the measured value, and 0.65 to 1.1 for eight in ten. About a quarter of those were measured as diffusivities, which we multiplied by our own heat capacities. For 19 oxide and nitride films the median was 0.8 too, but that range was 0.5 to 1.6, and it predicted the changes between one laboratory's films no better than assuming none. In–Zn and In–Ga–Zn oxides read 0.45 to 0.75, and no oxide of Hf or Zr could be checked. Other temperatures are nearly unchecked, and the cold values can be much lower still, as Si₃N₄'s was at 100 K.", "cautions": ["Some of these results are doubtful; see the notes after them."], "at_300_k_w_per_m_k": 0.953, "along_x_y_and_z_at_300_k_w_per_m_k": [1.02, 0.9, 0.944], "by_temperature_w_per_m_k": {"100 K": 0.389, "150 K": 0.581, "200 K": 0.74, "250 K": 0.863, "300 K": 0.953, "400 K": 1.07, "500 K": 1.14, "600 K": 1.18}, "notes_on_the_results": {"cautions": ["In this cell, some interpolated modes away from Γ are imaginary, and are left out."]}}, "dielectric_response": {"method": "Perturbation theory in r²SCAN+rVV10 by our DFT code, on a shifted 2×2×2 mesh, with the ions' part from the harmonic modes at Γ. One soft mode can dominate that part in a cell.", "known_error": "These weren't themselves checked against measurements. In 356 oxide cells both constants were a median 2% above those of a method in VASP, whose static constant erred by about 25% against measured oxides. That one was 1.6 to 1.8 times too high for five of nine films with much La or Zr, and only 0.4 to 0.6 of the four highest measured constants, those of Nb₂O₅, SrTa₂O₆, LaLuO₃ and a bismuth borate.", "electronic_dielectric_constant": 4.14, "static_dielectric_constant": 17.1, "mean_born_charges_e": {"Al": 3.02, "Hf": 4.66, "N": -2.8, "O": -2.27}}, "run_times": ["r²SCAN+rVV10 relaxation, perturbation theory with a field and Allen–Feldman sums in our DFT code (100 atoms): 548 s on 16 vCPUs (AMD EPYC)."]}